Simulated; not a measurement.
{"formula": "BaMnF5", "space_group": "P2_12_12_1", "property": "band gap and magnetic moments under pressure", "method": {"name": "r²SCAN+U (U = 1.7 eV on Mn), from cells of slightly less and more volume with the shape and atoms relaxed, at 0 K", "program": "dft", "known_error": "In our tests of r²SCAN on nine mostly stiff crystals without moments, the gap's dE/d ln V was on average 1.0 eV from the measured one and its dE/dP 7 meV per GPa, though a soft crystal's error per GPa can be many times that, and those tests say nothing of a magnet's slopes."}, "notes": ["The remaining notes are on the crystal's structure and ground state.", "In our tests on five chlorides and bromides, the gap in r²SCAN with a U was up to 1.5 eV too narrow. We have tested no fluoride, whose gap may be several eV too narrow.", "r²SCAN+U can choose the wrong magnetic order, or give one to a crystal that really has none."], "caution": "Some of these results are doubtful; see the notes after them.", "values": {"gap_slope_with_pressure_meV_per_GPa": -3.5, "gap_slope_with_log_volume_eV": 0.15, "least_direct_gap_slope_with_log_volume_eV": -0.05, "log_moment_slope_with_log_volume": 0.02, "hydrostatic_bulk_modulus_GPa": 44.1}, "structure": {"cell": {"a": 4.836, "b": 5.82, "c": 14.148}, "sites": [["Ba", "4a", 0.2362, 0.1301, 0.1617], ["Mn", "4a", 0.1568, 0.114, 0.4159], ["F", "4a", -0.0012, 0.8857, 0.4874], ["F", "4a", 0.0533, 0.8755, 0.003], ["F", "4a", 0.1463, 0.615, 0.1651], ["F", "4a", 0.1942, 0.1293, 0.8226], ["F", "4a", 0.2047, 0.6465, 0.8416]], "relaxed_in": "r²SCAN+U (U = 1.7 eV on Mn)", "starting_structure": "a measured one from the Crystallography Open Database"}, "ground_state": {"method": "r²SCAN+U", "program": "dft", "energy_above_hull_meV_per_atom": 0, "band_gap_eV": 1.92, "magnetic_order": "ferromagnetic", "kind_of_order_is_decided_in_this_method": false}, "notes_on_the_results": {"notes": ["With 2% less and more volume (steps of 0.02 in ln V), and the shape and atoms relaxed, in the same magnetic order, the pressure changes by +0.99 and −0.77 GPa, which is a bulk modulus of 44.1 GPa. Each 1% of volume changes a by 0.67%, b by 0.17% and c by 0.16%.", "The r²SCAN+U gap changes by −2 meV when squeezed and by +4 meV when stretched, so dE/d ln V is 0.15 eV and dE/dP is −3.5 meV per GPa.", "The least direct gap changes by +2 meV when squeezed and by 0 meV when stretched, so its dE/d ln V is −0.05 eV and its dE/dP is 1.0 meV per GPa. The two sides differ, so that slope is rough.", "The integral of the spin density's size, which is 0.59 μB per atom, changes by −0.05% when squeezed and by +0.04% when stretched, so d ln m/d ln V is 0.02. The net moment doesn't change.", "A slope of under 1 eV in the volume is within the method's error, so even its sign is unsure.", "The remaining notes are on the crystal's structure and ground state.", "The magnetic order is undecided, since the lowest states are too close to rank with confidence.", "The gap depends on the order: in r²SCAN+U and on the same k-points, another state, with opposed spins and no net moment, has a gap that is 0.11 eV wider."]}, "run_times": {"this_property": ["r²SCAN+U relaxation in a fixed cell, 8 runs (28 atoms, 100 k-points, spin-polarised): from 66 s (2 steps) to 3.1 min (5 steps) on 16 vCPUs, summing to 15 min.", "r²SCAN+U single point with band energies, 3 runs (28 atoms, 100 k-points, spin-polarised): from 59 s (bands at 39 k-points) to 2.4 min (bands at 55 k-points) on 16 vCPUs (AMD EPYC), summing to 4.7 min.", "Together these used 5.4 vCPU-hours."]}}